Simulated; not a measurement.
{"formula": "La6ScIn5", "space_group": "P2/m", "property": "electric field gradients and quadrupole couplings", "method": {"name": "r²SCAN", "program": "dft", "known_error": "In our tests on 74 crystals, none a known magnet or with a U, 83 quadrupole couplings lay typically 10% from the measured ones, but small ones can be far off, and in four salts with nearly degenerate d orbitals Fe's Mössbauer splittings were mostly 1.6 to 3 times too large."}, "notes": ["The gradients are for atoms at rest. Vzz is the tensor's principal value of largest size. A coupling is the size of eQVzz/h, for the isotope's tabulated quadrupole moment Q (Stone, IAEA, INDC(NDS)-0833, 2021). A site's number counts its element's sites in the structure's order.", "Spin–orbit coupling is left out, which can move the gradients at and beside In. In our tests it moved some heavy elements' by next to nothing, and Bi's in Bi₂Se₃ by over half.", "The gradients are those of the magnetic state, whose order, uneven filling of the orbitals or slight distortion can give a site a gradient or an asymmetry that the structure's symmetry forbids. Where it makes a site's atoms differ, the largest is given. An NQR line leaves out the hyperfine field of that order, which would split it.", "The remaining notes are on the crystal's structure and ground state.", "r²SCAN can give a metal moments that are too large, or that the real one lacks, and can choose the wrong order."], "caution": "Some of these results are doubtful; see the notes after them.", "structure": {"cell": {"a": 5.989, "b": 7.02, "c": 8.793, "beta": 97.33}, "sites": [["La", "2i", 0, 0.2654, 0], ["La", "4o", 0.2964, 0.2529, 0.6554], ["Sc", "1d", 0.5, 0, 0], ["In", "1e", 0.5, 0.5, 0], ["In", "2m", 0.2127, 0, 0.3054], ["In", "2n", 0.2039, 0.5, 0.3215]], "relaxed_in": "r²SCAN", "starting_structure": "a calculated one from the Alexandria database"}, "values": {"sites": {"La1": {"Vzz_1e21_V_per_m2": -9.57, "asymmetry": 0.77, "isotope": "139La", "quadrupole_coupling_size_MHz": 47.6, "highest_NQR_line_MHz": 9.57}, "La2": {"Vzz_1e21_V_per_m2": 10.5, "asymmetry": 0.51, "isotope": "139La", "quadrupole_coupling_size_MHz": 52.4, "highest_NQR_line_MHz": 10.9}, "Sc": {"Vzz_1e21_V_per_m2": -2.09, "asymmetry": 0.94, "isotope": "45Sc", "quadrupole_coupling_size_MHz": 11.1, "highest_NQR_line_MHz": 2.15}, "In1": {"Vzz_1e21_V_per_m2": 12.1, "asymmetry": 0.17, "Vzz_axis": "towards a neighbouring In", "isotope": "115In", "quadrupole_coupling_size_MHz": 226, "highest_NQR_line_MHz": 37.6}, "In2": {"Vzz_1e21_V_per_m2": 10.4, "asymmetry": 0.45, "Vzz_axis": "along b (towards a neighbouring In)", "isotope": "115In", "quadrupole_coupling_size_MHz": 195, "highest_NQR_line_MHz": 31.9}, "In3": {"Vzz_1e21_V_per_m2": -13.8, "asymmetry": 0.18, "Vzz_axis": "at 44° to its shortest bond (to La)", "isotope": "115In", "quadrupole_coupling_size_MHz": 257, "highest_NQR_line_MHz": 42.7}}}, "ground_state": {"method": "r²SCAN", "program": "dft", "energy_above_hull_meV_per_atom": 66, "magnetic_order": "antiferromagnetic", "kind_of_order_is_decided_in_this_method": false}, "notes_on_the_results": {"notes": ["By Löwdin's projections, In1's p orbital along the axis of Vzz holds 0.64 electrons, and the two across it 0.85 each on average; In2's p orbital along the axis of Vzz holds 0.65 electrons, and the two across it 0.83 each on average; In3's p orbital along the axis of Vzz holds 0.83 electrons, and the two across it 0.67 each on average. These counts move charge from anions to cations, so they compare only between sites with like neighbours, and to about 0.03 electron. In our tests such counts followed large changes of a gradient, but not always those of about 10%.", "At La1, La2 and Sc, a coarser mesh of k-points may change the gradient by up to a quarter, or by 0.04 × 10²¹ V/m² where it is small.", "Where the asymmetry is near 1, Vzz's sign and axis say little.", "The remaining notes are on the crystal's structure and ground state.", "The magnetic order is undecided, since the lowest states are too close to rank with confidence."]}, "run_times": {"this_property": ["r²SCAN single point with electric field gradients, 2 runs (24 atoms, spin-polarised): 3.9 min (140 k-points) and 5.8 min (270 k-points) on 16 vCPUs (AMD EPYC).", "r²SCAN single point (24 atoms, 140 k-points, spin-polarised): 5.0 min on 16 vCPUs (AMD EPYC).", "Together these used 3.9 vCPU-hours."]}}